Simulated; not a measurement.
{"formula": "Na3U4O12", "space_group": "R-3", "property": "magnetic ordering temperature, exchange couplings and magnons", "method": {"name": "r²SCAN linear response, with a classical Monte Carlo", "program": "The DFT code and UppASD 6.0.2", "known_error": "Our tests had too few crystals with such spins to give its error."}, "notes": ["The spins are turned slightly, with all the electrons free to relax, and the energy is mapped on E = −Σ J e·e over pairs of unit vectors, so a positive J favours parallel spins.", "The response is on a k-mesh of 36 points, with 392 empty bands and a smearing of 0.05 eV.", "The response leaves out the U with which the crystal was relaxed.", "The Curie–Weiss temperature is much rougher than an ordering temperature, and can have the wrong sign where couplings compete.", "With the same couplings, quantum spins S would have mean-field and Curie–Weiss temperatures (S + 1)/S times as large as these classical ones.", "An element's sites are numbered as they come in the structure.", "The remaining notes are on the crystal's structure and ground state.", "The ground state's moments on uranium are the spins alone, without the orbital moments that spin–orbit coupling brings. The real moments on uranium, and their order, may be quite different, or they may vanish.", "In our tests on UO₂, CeO₂ and CeF₃, the gap in r²SCAN+U was about 1 to 3 eV too narrow (against the measured gaps in Chen and Kaltsoyannis, J. Phys. Chem. C 126, 11426, 2022; Lukens et al., Chemical Science, 2023; and Itoh et al., Journal of Luminescence, 2009).", "With spin–orbit coupling a gap in r²SCAN+U is usually too narrow, so it needn't be nearer the real one than the gap without.", "r²SCAN+U can choose the wrong magnetic order, or give one to a crystal that really has none.", "With a U, an order of the f orbitals can distort a crystal far more than it really does."], "caution": "Some of these results are doubtful; see the notes after them.", "values": {"neel_temperature_K": null}, "structure": {"cell": {"a": 11.681, "c": 7.191}, "sites": [["Na", "9d", 0.5, 0, 0.5], ["U", "3a", 0, 0, 0], ["U", "9e", 0.5, 0, 0], ["O", "18f", 0.0306, 0.2682, 0.5598], ["O", "18f", 0.0354, 0.1629, 0.1604]], "relaxed_in": "r²SCAN+U (U = 1 eV on uranium)", "starting_structure": "a calculated one from the Alexandria database"}, "ground_state": {"method": "r²SCAN+U", "program": "dft", "energy_above_hull_meV_per_atom": 11, "magnetic_order": "antiferromagnetic"}, "notes_on_the_results": {"notes": ["Because of the f moments of U, none of the figures below is given as a value.", "In this calculation it is an insulator, with a gap of 0.49 eV. That is judged on a k-mesh, between whose points so narrow a gap may close. Its spins are U2 1.02 μB, with what they induce around them. Its k-mesh is coarser than usual, since the response on the usual one is too large for what a run is given here, so the couplings are less well converged. Spin–orbit coupling is left out, and the functional describes the f moments of U badly, so what follows may be far from the truth.", "The chief couplings in meV, each with the first atom's number of such neighbours and how their spins lie: U2–U2 −2.29 (4 at 4.14 Å, opposed), −0.02 (4 at 5.84 Å, parallel), −0.05 (4 at 5.86 Å, parallel).", "All of one atom's couplings add up to: U2 +8.99 meV. In such a sum each counts as positive where it favours this order. The model fades them out between 7 and 14 Å, and each sum is of the faded ones, though the chief couplings are given whole. In the model, parallel spins lie 9.2 meV per spin above this order, with the structure held.", "In the model this order is stable against every small turn, so no spiral, canting or other order lies lower.", "In a classical Monte Carlo (UppASD) it orders at 22 K, against 35 K in mean field. The Curie–Weiss temperature is −36 K for these classical spins.", "Magnons, by UppASD's linear spin-wave theory without anisotropy: their band is 18 meV wide, and long waves travel at 6.4 km/s.", "In our tests this response put near neighbours' couplings up to about 4 meV too far in favour of the order that it started from. With couplings as weak as these, that can decide whether the order is stable, and raise its temperature and its magnons' energies and speeds.", "The remaining notes are on the crystal's structure and ground state.", "The crystal's relaxation began in space group Im-3 with 19 atoms in the primitive cell, and didn't keep that symmetry.", "The ground state's band edges weren't searched for again with spin–orbit coupling, so its gap with that may be too wide."]}, "run_times": {"this_property": ["r²SCAN single point (38 atoms, 36 k-points, spin-polarised, light settings): 3.2 min on 16 vCPUs (Intel Xeon).", "r²SCAN single point with exchange couplings, out of memory (38 atoms, 48 k-points, spin-polarised): 6 s on 32 vCPUs (Intel Xeon).", "r²SCAN single point with exchange couplings (38 atoms, 36 k-points, spin-polarised): 28 min on 32 vCPUs (Intel Xeon).", "UppASD, classical Heisenberg Monte Carlo temperature scan with the model's ground state and spin waves (6 spins and 294 couplings per cell, supercells of some thousands of spins): 22 s on 16 vCPUs (AMD EPYC).", "Together these used 16 vCPU-hours."]}}